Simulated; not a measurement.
{"formula": "As2S3", "space_group": "R-3m", "property": "one free layer's structure and bands, and the energy to peel it off the crystal", "method": {"name": "r²SCAN+rVV10, with HSE06 for the gap that is marked so", "program": "dft", "known_error": "In our tests its exfoliation energies lay within the wide scatter of measurements for three crystals and 35% under the one measurement for a fourth, the gaps of 11 monolayers were on average a fifth narrower than tunnelling spectra give on a substrate (which itself narrows them), and the ionisation energies of three dichalcogenides were within 0.15 eV of the usual values on a substrate, so that with the narrow gaps their affinities came out 0.4 to 0.6 eV too large, while wide-gap BN's ionisation energy was 1.5 eV too small. Those tests were all without HSE06."}, "notes": ["Here k is in the reciprocal vectors of the layer's cell.", "The layer's values leave out spin–orbit coupling.", "The shortest contact between the crystal's layers is S–S.", "The layer was relaxed with about 14 Å of vacuum between its images, keeping its symmetry, and wasn't tested for distortions or unstable vibrations. Its cell is converged to about 0.3% by its stress, with any steps made between relaxations in fixed cells.", "The space group and the ground state are the bulk crystal's, as are the sizes of the errors in the later notes, though their warnings about the method hold for the layer too."], "caution": "Some of these results are doubtful; see the notes after them.", "structure": {"free_layer": {"layer_group_in_its_standard_setting": "p-3m1", "cell": {"a": 3.603, "b": 3.603, "gamma": 120.0}, "columns": ["element", "x", "y", "height_Å"], "atoms": [["As", 0.6667, 0.3333, -1.689], ["As", 0.3333, 0.6667, 1.689], ["S", 0.3333, 0.6667, -3.044], ["S", 0.0, 0.0, 0.0], ["S", 0.6667, 0.3333, 3.044]], "relaxed_in": "r²SCAN+rVV10"}, "bulk_crystal": {"cell": {"a": 3.609, "c": 27.071}, "sites": [["As", "6c", 0, 0, 0.3955], ["S", "3a", 0, 0, 0], ["S", "6c", 0, 0, 0.2211]], "relaxed_in": "r²SCAN+rVV10", "starting_structure": "a calculated one from the Open Quantum Materials Database"}}, "values": {"exfoliation_energy_meV_per_Å2": 19.3, "exfoliation_energy_meV_per_atom": 44, "layer_band_gap_eV": 1.17, "layer_gap_is_direct": false, "layer_least_direct_gap_eV": 1.4, "layer_valence_top_at": "a point near k = (0.19, 0.06)", "layer_conduction_bottom_at": "Γ", "layer_band_gap_hse06_eV": 1.52, "layer_ionisation_energy_eV": 5.87, "layer_electron_affinity_eV": 4.7, "layer_magnetic_order": "none", "layer_thickness_between_outermost_nuclei_Å": 6.09, "layer_strain_when_freed_percent": -0.2, "layer_spacing_in_the_crystal_Å": 9.02, "shortest_contact_between_layers_Å": 3.61}, "ground_state": {"method": "r²SCAN+rVV10", "program": "dft", "energy_above_hull_meV_per_atom": 100, "magnetic_order": "none"}, "notes_on_the_results": {"notes": ["Where the edges lie is less sure than the gap, since other valleys may come close.", "In HSE06, by the DFT code, at the same positions and without spin–orbit coupling, the layer's gap is 1.52 eV, indirect by 0.25 eV. The crystal's gap in HSE06 is 1.28 eV.", "The remaining notes are on the crystal's structure and ground state.", "The crystal lies 100 meV per atom above another structure of this formula, a measured one (COD 9008211) in space group P2_1/c.", "At its size, the gap in r²SCAN+rVV10 is typically 20 to 40% too narrow, by our tests, and can be under half the real one."]}, "run_times": {"this_property": ["r²SCAN+rVV10 single point, 7 runs (5 atoms): from 4 s (49 k-points, cell with vacuum) to 8 s (324 k-points) on 4 vCPUs (AMD EPYC), summing to 44 s.", "r²SCAN+rVV10 relaxation in a fixed cell, 3 runs (5 atoms, 81 k-points, cell with vacuum): from 7 s to 8 s (both of those: 4 steps) on 4 vCPUs (AMD EPYC), summing to 23 s.", "r²SCAN+rVV10 single point with band energies, 5 runs (5 atoms, 49 k-points, cell with vacuum): from 5 s (bands at 15 k-points) to 9 s (bands at 61 k-points) on 4 vCPUs (AMD EPYC), summing to 33 s.", "HSE06 single point with band energies, 2 runs (5 atoms): 15 s (169 k-points, bands at 8 k-points) and 24 s (144 k-points, bands at 3 k-points) on 16 vCPUs (AMD EPYC).", "Together these used 17 vCPU-minutes."]}}